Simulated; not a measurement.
{"material": "amorphous SiO₂/largely crystalline HfO₂ with an oxide layer of 75% Ta and 25% Lu", "family": "dipole layers between amorphous silica and largely crystalline hafnia", "design": {"dopant": "Lu", "codopant": "Ta", "share": 75}, "added_cations_1e14_per_cm2": {"Lu": 1.81, "Ta": 5.44}, "method": "Learned potentials made this structure. NEP89 quenched the two films, and PET-MAD relaxed them, and then, with every mass set to 25 u, melted the middle of the stack at 5000 K, held it at 3200 K for 4.5 ps, cooled it to 1400 K in 9 ps and then to 100 K, and relaxed it. r²SCAN at 500 eV (PAW, Γ point, dipole correction) then relaxed it for up to 12 steps, towards 0.12 eV/Å. Atoms tagged 0 stayed where the potentials put them, and those tagged 2 moved as one body. The undoped stacks' and crystalline oxides' values were calculated beforehand in the DFT code, with the same PAW files. A threshold shift is the vacuum step of a blank, which is the same stack with a layer of HfO₂, less this stack's.", "check_against_measurements": "This method missed its check: for six elements, differences between mean shifts were 0.32 V off, where 0.25 was allowed and predicting no change gives 0.44. That supports a large change's direction, and not its size. The other quantities are unchecked. No measured shift was compared for Lu.", "limits": "There is no silicon channel, gate metal or fixed charge, and the layer was put at the interface by hand. The potentials have no explicit long-range electrostatics. PET-MAD's energies favour large dipoles more than r²SCAN's do, so it probably exaggerates differences between layers. The slab's free faces can set its gap. The melt's height is fixed by an assumed volume for each oxide, which the added thickness mostly repeats.", "note": "This is one small glass. Its step scatters from glass to glass by 0.6 to 1.2 V, depending on the layer, so only the mean of many is a prediction. A state's shares are as the DFT code divides it among the atoms, and another division would give other shares.", "zero_of_the_shifts": "The blank only adds HfO₂ to HfO₂, which should shift nothing, yet its vacuum step lies 0.26 ± 0.05 V from that of the stack with no layer, for an unknown cause. So the zero of these shifts is unsure by about that much, and those from the blank were mostly more negative than the measured ones.", "threshold_shift_of_all_cells_V": {"mean": 0.035, "standard_error": 0.078, "cells": 127, "mean_from_the_stack_with_no_layer": 0.296}, "r2SCAN": {"vacuum_step_hafnia_less_silica_eV": -2.139, "slab_gap_eV": 3.615, "highest_filled_state_shares": {"O": 0.96, "Si": 0.02, "Hf": 0.01, "Lu": 0.0, "Ta": 0.01}, "lowest_empty_state_shares": {"O": 0.35, "Si": 0.0, "Hf": 0.14, "Lu": 0.0, "Ta": 0.51}, "threshold_shift_V": 0.314, "largest_force_left_eV_per_angstrom": 0.402, "dopants": {"Lu": {"effective_coordination_number": 5.33, "oxygen_bond_angstrom": 2.224, "share_of_its_oxygens_on_Si": 0.56, "share_of_its_oxygens_on_Hf": 0.44}, "Ta": {"effective_coordination_number": 5.09, "oxygen_bond_angstrom": 1.943, "share_of_its_oxygens_on_Si": 0.43, "share_of_its_oxygens_on_Hf": 0.47}}, "Si_O_Si_bridges": 39, "oxygens_on_one_Si": 18, "O_O_bonds": 0}, "structure_from_the_learned_potentials": {"cell_angstrom": [10.5, 10.5, 30.0], "elements": "O Si O O O O O O Si Si O O O Si O O O Si O O Si O O O Si Si O Si Si Si Si O O O O O O Si Si O Si O Si O O O O O Si Si O O O Si O O O Si O O Si O Si O O Si Si O O O O O Hf O O O Hf O O O O O O O O O Hf O Hf O O O O O O O Hf O O O O O Hf O Hf O O O Hf O Hf Hf Hf O O O Hf O Hf Hf O O O Hf Hf O Hf O Hf O O Hf O O O Hf O Hf Hf Hf O Hf O O Lu O O O O Ta O O Lu O O O O Ta O O O O Ta Ta O O Ta Ta O O", "tags": "11000011000111110101000110110001100010001001010111000100100101010110100021211122221122221212212211122111121222221212111121122122212211111212211111111111111111111111111111", "positions_angstrom": [[8.781, 2.907, 11.833], [0.9, 0.973, 9.481], [7.84, 9.416, 5.888], [8.157, 5.403, 7.678], [1.144, 0.239, 6.135], [3.814, 4.537, 5.876], [7.088, 9.134, 10.553], [6.654, 1.044, 9.987], [5.002, 1.686, 6.411], [2.759, 5.348, 6.838], [5.724, 2.92, 5.665], [3.419, 9.057, 12.099], [4.535, 10.074, 10.057], [4.036, 8.673, 13.546], [6.887, 4.707, 11.768], [4.478, 4.824, 12.693], [7.448, 3.324, 9.186], [8.466, 4.459, 11.63], [1.737, 1.59, 8.257], [3.45, 7.223, 13.887], [8.158, 5.497, 6.05], [0.932, 2.723, 5.937], [3.029, 6.828, 6.257], [9.086, 4.941, 10.18], [8.752, 5.265, 14.549], [9.995, 9.21, 8.941], [9.687, 8.608, 10.405], [2.28, 1.497, 13.079], [6.322, 9.556, 6.454], [4.019, 7.942, 6.872], [8.679, 4.283, 8.728], [5.112, 5.771, 10.275], [9.05, 5.179, 12.957], [1.177, 5.092, 6.737], [6.14, 9.698, 8.072], [0.122, 8.522, 5.892], [2.777, 1.703, 14.601], [4.744, 5.787, 8.734], [5.435, 4.437, 6.119], [9.903, 0.354, 8.99], [5.346, 4.564, 11.35], [5.652, 0.36, 5.794], [0.051, 3.935, 6.515], [7.664, 10.384, 14.383], [9.838, 3.474, 7.91], [5.155, 3.208, 10.418], [8.956, 8.503, 7.928], [1.914, 10.409, 10.224], [5.499, 7.973, 17.041], [6.123, 2.42, 9.348], [4.578, 7.365, 8.309], [5.369, 8.294, 6.041], [9.338, 4.465, 5.561], [8.512, 9.223, 11.348], [8.583, 6.984, 5.65], [2.973, 9.179, 6.782], [0.49, 2.069, 10.568], [1.333, 9.26, 6.739], [5.412, 1.902, 7.956], [3.42, 1.173, 11.97], [9.041, 8.372, 6.306], [5.712, 8.301, 13.466], [1.845, 1.586, 6.638], [8.376, 8.396, 12.731], [5.596, 4.886, 7.682], [3.299, 10.301, 11.072], [6.098, 10.065, 9.651], [3.397, 1.702, 6.228], [4.446, 9.165, 17.388], [3.217, 5.222, 8.421], [0.969, 8.95, 8.296], [6.674, 5.241, 5.421], [6.436, 7.673, 24.153], [5.028, 6.805, 16.044], [10.393, 5.934, 24.526], [3.741, 0.604, 19.037], [7.979, 9.423, 18.214], [1.211, 1.363, 19.317], [2.334, 9.431, 24.574], [5.139, 9.422, 24.523], [2.653, 4.175, 22.75], [10.434, 4.186, 22.563], [1.191, 7.656, 18.806], [9.571, 2.412, 20.962], [2.335, 5.925, 24.568], [7.909, 0.676, 22.762], [6.435, 0.674, 24.15], [7.581, 9.427, 24.579], [10.391, 4.238, 20.521], [10.44, 0.677, 22.566], [8.968, 7.893, 19.064], [10.385, 2.438, 24.517], [2.659, 0.676, 22.758], [4.202, 9.287, 20.789], [5.19, 7.667, 22.565], [7.912, 7.68, 22.769], [2.795, 9.206, 18.917], [6.527, 4.542, 18.457], [3.99, 9.802, 14.64], [5.182, 4.172, 22.557], [2.329, 2.43, 24.568], [6.666, 10.121, 19.433], [2.985, 2.532, 18.792], [3.673, 7.354, 18.959], [0.444, 0.93, 17.502], [10.442, 7.692, 22.574], [6.371, 2.426, 20.238], [7.906, 4.182, 22.756], [3.773, 5.924, 23.04], [7.576, 2.427, 24.568], [9.024, 5.93, 23.053], [1.185, 4.179, 24.146], [6.139, 3.459, 16.806], [5.188, 0.669, 22.562], [9.168, 6.026, 20.827], [5.138, 5.918, 24.518], [5.098, 7.434, 20.404], [1.342, 2.86, 12.918], [2.332, 5.775, 19.15], [5.351, 4.131, 20.314], [5.134, 2.425, 24.515], [9.149, 4.262, 18.922], [3.919, 2.491, 20.823], [1.191, 7.68, 24.156], [1.186, 0.679, 24.151], [0.987, 5.138, 17.634], [3.775, 9.426, 23.045], [7.581, 5.923, 24.577], [9.019, 2.431, 23.043], [6.46, 5.917, 20.616], [10.391, 9.438, 24.537], [3.77, 2.426, 23.039], [1.869, 10.03, 17.278], [1.27, 9.407, 20.47], [9.392, 0.284, 18.8], [5.29, 0.781, 20.384], [3.908, 4.385, 18.815], [6.431, 4.174, 24.145], [10.372, 0.556, 20.547], [9.028, 9.43, 23.057], [2.66, 7.678, 22.761], [7.873, 5.988, 19.114], [1.994, 2.207, 17.007], [1.644, 3.84, 19.765], [1.288, 3.29, 15.053], [6.896, 8.749, 16.387], [9.331, 9.338, 21.025], [9.403, 10.367, 16.414], [8.054, 4.159, 15.557], [7.324, 8.448, 14.3], [2.7, 4.822, 15.116], [8.997, 0.21, 11.782], [3.631, 0.54, 16.268], [1.082, 6.116, 20.709], [9.969, 2.592, 16.66], [5.4, 4.277, 15.229], [7.984, 6.72, 14.714], [4.208, 5.562, 14.514], [10.288, 5.089, 15.179], [4.612, 2.295, 17.29], [9.704, 2.023, 14.17], [7.179, 1.746, 16.514], [0.044, 7.805, 20.358], [9.787, 4.626, 17.07], [3.901, 5.878, 20.931], [8.695, 6.103, 17.244], [10.144, 1.634, 12.231], [8.552, 1.19, 15.407], [6.299, 7.533, 18.5], [1.062, 0.415, 12.886]]}, "structure_after_r2SCAN": {"cell_angstrom": [10.5, 10.5, 30.0], "elements": "O Si O O O O O O Si Si O O O Si O O O Si O O Si O O O Si Si O Si Si Si Si O O O O O O Si Si O Si O Si O O O O O Si Si O O O Si O O O Si O O Si O Si O O Si Si O O O O O Hf O O O Hf O O O O O O O O O Hf O Hf O O O O O O O Hf O O O O O Hf O Hf O O O Hf O Hf Hf Hf O O O Hf O Hf Hf O O O Hf Hf O Hf O Hf O O Hf O O O Hf O Hf Hf Hf O Hf O O Lu O O O O Ta O O Lu O O O O Ta O O O O Ta Ta O O Ta Ta O O", "tags": "11000011000111110101000110110001100010001001010111000100100101010110100021211122221122221212212211122111121222221212111121122122212211111212211111111111111111111111111111", "positions_angstrom": [[8.833, 2.996, 11.889], [0.897, 0.974, 9.481], [7.84, 9.416, 5.888], [8.157, 5.403, 7.678], [1.144, 0.239, 6.135], [3.814, 4.537, 5.876], [7.034, 9.079, 10.526], [6.695, 1.01, 9.959], [5.002, 1.686, 6.411], [2.759, 5.348, 6.838], [5.724, 2.92, 5.665], [3.346, 8.866, 11.983], [4.53, 10.096, 10.084], [3.874, 8.334, 13.416], [6.932, 4.742, 11.745], [4.535, 4.581, 12.691], [7.448, 3.324, 9.186], [8.519, 4.536, 11.595], [1.737, 1.59, 8.257], [3.322, 6.851, 13.671], [8.158, 5.497, 6.05], [0.932, 2.723, 5.937], [3.029, 6.828, 6.257], [9.116, 4.971, 10.14], [8.83, 5.327, 14.395], [9.995, 9.21, 8.941], [9.651, 8.613, 10.409], [2.15, 1.306, 13.14], [6.322, 9.556, 6.454], [4.019, 7.942, 6.872], [8.679, 4.283, 8.728], [5.095, 5.716, 10.283], [9.161, 5.381, 12.818], [1.177, 5.092, 6.737], [6.14, 9.698, 8.072], [0.122, 8.522, 5.892], [2.581, 1.425, 14.688], [4.744, 5.787, 8.734], [5.435, 4.437, 6.119], [9.903, 0.354, 8.99], [5.397, 4.496, 11.326], [5.652, 0.36, 5.794], [0.051, 3.935, 6.515], [7.146, 10.282, 14.327], [9.838, 3.474, 7.91], [5.196, 3.142, 10.423], [8.956, 8.503, 7.928], [1.906, 10.398, 10.205], [5.1, 7.593, 17.014], [6.15, 2.384, 9.333], [4.578, 7.365, 8.309], [5.369, 8.294, 6.041], [9.338, 4.465, 5.561], [8.442, 9.197, 11.328], [8.583, 6.984, 5.65], [2.973, 9.179, 6.782], [0.464, 2.043, 10.586], [1.333, 9.26, 6.739], [5.412, 1.902, 7.956], [3.352, 1.008, 12.088], [9.041, 8.372, 6.306], [5.564, 8.028, 13.409], [1.845, 1.586, 6.638], [8.236, 8.381, 12.718], [5.596, 4.886, 7.682], [3.261, 10.212, 11.076], [6.078, 10.052, 9.643], [3.397, 1.702, 6.228], [3.932, 8.656, 17.393], [3.217, 5.222, 8.421], [0.969, 8.95, 8.296], [6.674, 5.241, 5.421], [5.84, 7.058, 24.124], [4.743, 6.476, 15.939], [9.796, 5.32, 24.498], [3.09, -0.014, 19.117], [7.391, 8.789, 18.376], [0.579, 0.838, 19.295], [1.738, 8.816, 24.545], [4.543, 8.807, 24.494], [2.057, 3.56, 22.721], [9.837, 3.571, 22.534], [0.65, 7.068, 18.771], [8.95, 1.821, 20.914], [1.739, 5.31, 24.539], [7.313, 0.061, 22.733], [5.839, 0.059, 24.121], [6.985, 8.812, 24.551], [9.828, 3.636, 20.475], [9.844, 0.063, 22.538], [8.467, 7.238, 19.088], [9.789, 1.823, 24.488], [2.063, 0.061, 22.73], [3.584, 8.657, 20.787], [4.594, 7.053, 22.536], [7.315, 7.066, 22.74], [2.211, 8.592, 18.869], [6.016, 3.91, 18.58], [3.689, 9.372, 14.592], [4.586, 3.557, 22.528], [1.733, 1.815, 24.54], [6.092, 9.509, 19.58], [2.393, 1.914, 18.84], [3.131, 6.746, 18.887], [-0.097, 0.439, 17.414], [9.845, 7.077, 22.545], [5.756, 1.817, 20.283], [7.309, 3.567, 22.728], [3.177, 5.31, 23.011], [6.98, 1.812, 24.539], [8.427, 5.316, 23.024], [0.589, 3.564, 24.118], [5.366, 2.938, 16.982], [4.592, 0.054, 22.533], [8.582, 5.373, 20.86], [4.542, 5.303, 24.49], [4.513, 6.837, 20.366], [1.222, 2.692, 13.039], [1.764, 5.173, 19.05], [4.78, 3.554, 20.336], [4.538, 1.811, 24.487], [8.75, 3.816, 18.799], [3.315, 1.906, 20.822], [0.595, 7.066, 24.128], [0.59, 0.064, 24.122], [0.573, 4.521, 17.505], [3.178, 8.811, 23.016], [6.985, 5.308, 24.549], [8.423, 1.816, 23.014], [5.888, 5.364, 20.607], [9.795, 8.824, 24.509], [3.173, 1.811, 23.01], [1.302, 9.488, 17.26], [0.661, 8.838, 20.423], [8.842, -0.344, 18.663], [4.672, 0.172, 20.409], [3.406, 3.752, 18.715], [5.835, 3.56, 24.116], [9.74, -0.02, 20.485], [8.431, 8.816, 23.028], [2.064, 7.063, 22.733], [7.353, 5.361, 19.12], [1.477, 1.669, 16.992], [1.119, 3.285, 19.765], [1.115, 3.063, 15.204], [6.479, 8.461, 16.486], [8.709, 8.757, 20.978], [9.038, 10.144, 16.105], [8.107, 4.045, 15.119], [7.15, 8.355, 14.244], [2.545, 4.54, 15.085], [8.875, 0.197, 11.751], [3.079, -0.049, 16.242], [0.499, 5.517, 20.638], [9.468, 2.235, 16.647], [5.165, 3.93, 15.357], [8.025, 6.732, 14.735], [4.07, 5.248, 14.477], [10.224, 5.088, 15.25], [4.056, 1.551, 17.374], [9.48, 1.755, 14.138], [6.816, 1.729, 16.417], [-0.498, 7.211, 20.339], [9.255, 4.236, 16.848], [3.327, 5.259, 20.888], [8.018, 5.574, 17.211], [10.059, 1.593, 12.22], [8.174, 1.073, 15.292], [5.796, 7.042, 18.481], [0.93, 0.267, 12.823]]}, "run_times": ["melt and quench of 2 cells with the learned potential PET-MAD, 64 runs (170 atoms): 3,289 to 6,056 s each on 4 vCPUs (AMD EPYC, Intel Xeon).", "r²SCAN relaxation, 127 runs (170 atoms): 133 to 1,243 s each on 16 vCPUs (AMD EPYC, Intel Xeon).", "HSE06 single point, 4 runs (170 atoms): 658 to 1,104 s each on 16 vCPUs (AMD EPYC, Intel Xeon)."]}